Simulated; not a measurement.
{"formula": "NbV2O6", "space_group": "P1", "property": "band gap and magnetic moments under pressure", "method": {"name": "r²SCAN+U (U = 1 eV on V), from cells of slightly less and more volume with the shape and atoms relaxed, at 0 K", "program": "dft", "known_error": "In our tests of r²SCAN on nine mostly stiff crystals without moments, the gap's dE/d ln V was on average 1.0 eV from the measured one and its dE/dP 7 meV per GPa, though a soft crystal's error per GPa can be many times that, and those tests say nothing of a magnet's slopes."}, "notes": ["The remaining notes are on the crystal's structure and ground state.", "In our tests on oxides, the gap in r²SCAN with a U missed measured ones by 0.5 eV on average, and was about as often too wide as too narrow.", "r²SCAN+U can choose the wrong magnetic order, or give one to a crystal that really has none."], "structure": {"cell": {"a": 3.711, "b": 5.093, "c": 6.162, "alpha": 67.98, "beta": 78.98, "gamma": 73.45}, "sites": [["Nb", "1a", 0, 0, 0], ["V", "1a", 0.3406, 0.2133, 0.3736], ["V", "1a", 0.9688, 0.6927, 0.5639], ["O", "1a", 0.1274, 0.277, 0.6838], ["O", "1a", 0.1777, 0.6304, 0.2644], ["O", "1a", 0.4741, 0.1386, 0.0553], ["O", "1a", 0.4928, 0.7565, 0.5475], ["O", "1a", 0.892, 0.1128, 0.3434], ["O", "1a", 0.9295, 0.7655, 0.857]], "relaxed_in": "r²SCAN+U (U = 1 eV on V)", "starting_structure": "a calculated one from the Alexandria database"}, "values": {"gap_slope_with_pressure_meV_per_GPa": -21.1, "gap_slope_with_log_volume_eV": 3.1, "least_direct_gap_slope_with_log_volume_eV": 3.4, "log_moment_slope_with_log_volume": 0.28, "hydrostatic_bulk_modulus_GPa": 147}, "ground_state": {"method": "r²SCAN+U", "program": "dft", "energy_above_hull_meV_per_atom": 69, "band_gap_eV": 1.1, "magnetic_order": "antiferromagnetic"}, "notes_on_the_results": {"notes": ["With 2% less and more volume (steps of 0.02 in ln V), and the shape and atoms relaxed, in the same magnetic order, the pressure changes by +3.04 and −2.82 GPa, which is a bulk modulus of 147 GPa. Each 1% of volume changes a by 0.30%, b by 0.48% and c by 0.25%, and the angles too.", "The r²SCAN+U gap changes by −66 meV when squeezed and by +58 meV when stretched, so dE/d ln V is 3.10 eV and dE/dP is −21.1 meV per GPa.", "The least direct gap changes by −67 meV when squeezed and by +69 meV when stretched, so its dE/d ln V is 3.40 eV and its dE/dP is −23.2 meV per GPa.", "The integral of the spin density's size, which is 0.36 μB per atom, changes by −0.57% when squeezed and by +0.56% when stretched, so d ln m/d ln V is 0.28."]}, "run_times": {"this_property": ["r²SCAN+U relaxation in a fixed cell, 11 runs (18 atoms, 200 k-points, spin-polarised): from 54 s (3 steps) to 1.7 min (6 steps) on 16 vCPUs (AMD EPYC), summing to 15 min.", "r²SCAN+U single point with band energies, 3 runs (18 atoms, 200 k-points, bands at 78 k-points, spin-polarised): 33 to 41 s each on 16 vCPUs (AMD EPYC), summing to 1.9 min.", "Together these used 4.5 vCPU-hours."]}}